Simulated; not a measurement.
{"property": "hyperfine couplings of a paramagnetic defect, as ESR and ENDOR would see them", "host": "4H-SiC", "formula": "SiC", "defect": "Re on a site of Si", "symbol": "Re_Si", "charge": 0, "spin_S": "1/2", "lies_on": "the hexagonal site of Si", "method": "Every coupling is calculated by DFT, and not measured, in the plane-wave PAW program VASP 6.6.1 (a patched build), with the tensors as in Szász, Hornos, Marsman and Gali (Phys. Rev. B 88, 075202). Each is under its method's name: the screened hybrid HSE06; DD-PBE0, an unscreened hybrid with a share of 1/ε∞ = 0.151 of exact exchange (with ε∞ from r²SCAN in our DFT code); the meta-GGA r²SCAN; or the GGA PBEsol. With less exact exchange a trapped carrier tends to spread further. The cell has 160 sites, on r²SCAN's lattice from our DFT code, with the Γ point alone, a cutoff of 400 eV and the PAW files C, Re_pv and Si_GW. The starting structure and the spin came from an earlier search over sites, shapes and spins, in r²SCAN and HSE06 in our DFT code. HSE06 relaxed it at that spin, aiming at forces under 0.05 eV/Å. Each method was then made self-consistent at that one structure and spin, from HSE06's orbitals. To show the one k-point's error, which is probably smaller in the hybrids, PBEsol was also run on a 2×2×2 Monkhorst–Pack mesh. The contact term includes VASP's perturbative term for the core's polarisation at C and Re, which VASP finds with a GGA's potential in every method. It leaves out the frozen core's polarisation at Si. No quadrupole coupling is given for Re, as the field gradient there depends too much on the PAW file or on spin–orbit coupling. The calculation is scalar-relativistic, with no spin–orbit coupling, and so has no g shift and no orbital term. It has no vibrations either. Nuclear spins, moments and abundances are from EasySpin's table, after Stone (IAEA INDC(NDS)-0658 and 0650).", "lab_check": "For transition-metal guests' own nuclei, the method missed its check against 28 measured couplings: HSE06's median error in a coupling's size was 39%, with 8 within 30%. DD-PBE0's was 39%, r²SCAN's 51% and PBEsol's 48%. Even the 16 d³ and d⁵ ions of V to Fe, which have little orbital moment, were all too small in size in HSE06, by 30 to 57%. The 5 d⁷ and d⁸ ions of Co, Ni and Cu, whose orbital term is left out, were all too large, by 15 to 216%. For nuclei other than transition-metal guests' own, the method passed its check against 73 measured couplings of 45 centres: HSE06's median error in a coupling's size was 7%, with 65 within 30%. DD-PBE0's was 7%, r²SCAN's 10% and PBEsol's 19%. HSE06's median error in 16 measured quadrupole couplings' sizes was 8%, and 58 of 71 centres had the point group of their source's model. Signs weren't checked, and many of the measured values were read from abstracts or from others' tables. Another 8 measured centres have no finished calculation.", "known_error": "In tests in HSE06 on a few centres, the largest coupling of the atom with the most spin changed by up to 7% in a cell twice as large (5 centres, in SiC, AlN, Si₃N₄ and HfO₂), by up to 3% with a higher cutoff and finer grids (9 centres), and by under 1% when relaxed further (10). In the first two of those tests, weaker couplings changed by up to 11% and 6%. All of those were at the Γ point. For five more centres in smaller cells of InGaZnO₄, In₂O₃ and ZnO, three of them at a mean-value point, the higher cutoff and finer grids changed none by over 4%. In narrower gaps the spin reaches further, and the errors are larger: for Se⁺ in Si, in PBEsol, 512 sites on a mesh changed the nearest Si's coupling by about 20%, and a weaker one by over a factor of two. Each PAW file was tested on a few small radicals or free ions, against all-electron X2C in PySCF in the same functional, with the coupling's operator by our own code. Each isotope below has VASP's error in a for the worst test with s-like spin, and for the worst with pure p or d spin, whose a comes from polarisation alone, where there was such a test. Those errors are percentages of the all-electron HSE06 value, and a positive one lies on the side away from zero. With p or d spin, much of r²SCAN's and PBEsol's difference from HSE06 in a is this error in the core's treatment, so b and the atoms' spins compare the functionals more fairly. The field gradients weren't tested in that way. Quadrupole couplings of B, Zn, Ga, Ge and In may be somewhat off. Searching 47 defects again, with three times the random moves, found a state that was over 0.1 eV lower at 5 of their 154 stable charges (3%), all in oxides.", "definitions": "Couplings are for H = S·A·I, with the state's whole spin S, and include the sign of the isotope's magnetic moment. The isotropic part a is the contact term. The axial part b is half of the dipolar principal value of largest size, so an axial tensor has a + 2b along its axis and a − b across it. At g = 2, 28.0 MHz splits a line by 1 mT. Vzz is the electric field gradient's principal value of largest size, and η is |Vxx − Vyy|/|Vzz|. In the methods other than HSE06, b and Vzz are from the principal values whose axes lie nearest to HSE06's. An atom's spin is the net spin, in electrons, of all the space that is nearer to it than to any other atom, so a vacancy's is shared among its neighbours. The parts by angular momentum are those within its PAW sphere, which misses much of a diffuse orbital and can take in some of a neighbour's. Places are in Å from the defect's middle. They and the axes are in the Cartesian frame of the primitive cell below. A small v is a vacancy.", "notes": ["In HSE06, DD-PBE0, r²SCAN and PBEsol the spin has clearly less symmetry than the point group given, so the values there are means over unlike nuclei or directions.", "In PBEsol on the mesh a level is partly filled, or a filled one lies above an empty one, so there the state isn't a gapped ground state at this spin.", "Spin lies in the d shell of Re. Except in high-spin d⁵ and octahedral d³, the missing orbital term can change its couplings by up to a factor of three, or even their sign.", "No a is given for Re. ", "Re's b may be too large, through its PAW file."], "structure_in_HSE06": {"in_words": "One Re lies on a 4-fold site of Si, with 4 C at 2.00 to 2.01 Å.", "atoms_as_element_x_y_z_spin": ["Re 0.00 0.00 0.00 0.74", "C 0.00 -1.87 -0.69 0.02", "C 1.62 0.93 -0.70 0.02", "C -1.64 0.94 -0.67 0.02", "C -0.03 0.00 2.01 0.03"]}, "spin_on_all_atoms_by_element": {"HSE06": {"C": 0.12, "Re": 0.74, "Si": 0.14}, "DD-PBE0": {"C": 0.14, "Re": 0.71, "Si": 0.14}, "r²SCAN": {"C": 0.14, "Re": 0.71, "Si": 0.14}, "PBEsol": {"C": 0.19, "Re": 0.65, "Si": 0.17}, "PBEsol on the mesh": {"C": 0.19, "Re": 0.65, "Si": 0.17}}, "isotopes": {"¹⁸⁷Re": {"I": "5/2", "γ/2π_MHz/T": 9.817, "Q_barn": 2.07, "natural_abundance_percent": 62.6, "tests_on_radicals": {"with pure d spin": {"all_electron_a_in_HSE06_MHz": -1908, "VASP's_error_percent": {"HSE06": -3, "r²SCAN": 2, "PBEsol": 18}}}}, "²⁹Si": {"I": "1/2", "γ/2π_MHz/T": -8.465, "natural_abundance_percent": 4.6832, "tests_on_radicals": {"with s-like spin": {"all_electron_a_in_HSE06_MHz": -416, "VASP's_error_percent": {"HSE06": 1, "r²SCAN": -5, "PBEsol": 2}}, "with pure p spin": {"all_electron_a_in_HSE06_MHz": -145, "VASP's_error_percent": {"HSE06": 3, "r²SCAN": -15, "PBEsol": 8}}, "VASP's_error_in_b_in_HSE06_percent": -1}}, "¹³C": {"I": "1/2", "γ/2π_MHz/T": 10.708, "natural_abundance_percent": 1.07, "tests_on_radicals": {"with s-like spin": {"all_electron_a_in_HSE06_MHz": 288, "VASP's_error_percent": {"HSE06": 1, "r²SCAN": 9, "PBEsol": 5}}, "with pure p spin": {"all_electron_a_in_HSE06_MHz": 83.2, "VASP's_error_percent": {"HSE06": 5, "r²SCAN": 40, "PBEsol": 19}}, "VASP's_error_in_b_in_HSE06_percent": 3}}}, "about_the_shells": "No symmetry was imposed on the runs. The approximate point group has those of the crystal's operations that keep the nearby atoms within 0.07 Å (0.2 Å in a flexible network, if its bonds match), and the main spins and their couplings within 15%, in HSE06 or on a mesh if one was run. Spins and tensors are averaged over it, since the supercell and its k-point often have less symmetry than the defect. Where they split like nuclei by more than that, the group found is too low. A shell is the nuclei of one element that lie about as far from the defect's middle and whose principal values match within about 5% of the largest, by symmetry or by chance. Its values are their mean, and its place, neighbours and axis are those of one of them. Only the defect's own atoms, those with the most spin and the most strongly coupled are given, and none that lies nearly as close to the defect's image in the next cell. The values are for one frozen structure, whose spin can be gathered on fewer atoms than ESR finds. A real centre that hops or tunnels between like distortions shows their average, and one on another of the host's sites may differ.", "approximate_point_group": "Cs", "shells": [{"nucleus": "¹⁸⁷Re", "count": 1, "role": "the defect's own and the one with the most spin in HSE06", "place_Å": "0.00 0.00 0.00", "neighbours": "4 C at 2.00 to 2.01 Å", "spin_on_each_atom": {"HSE06": 0.738, "DD-PBE0": 0.712, "r²SCAN": 0.714, "PBEsol": 0.647, "PBEsol on the mesh": 0.648}, "spin_in_its_sphere_in_HSE06": {"s": 0.01, "d": 0.738}, "axial_b_MHz": {"HSE06": 175, "DD-PBE0": 172, "r²SCAN": 144, "PBEsol": 159, "PBEsol on the mesh": 102}, "axis_of_b_in_HSE06": "0.70 -0.41 -0.58"}, {"nucleus": "²⁹Si", "count": 1, "place_Å": "-1.56 0.89 -2.56", "from_the_nearest_atom_with_the_most_spin_Å": 3.13, "neighbours": "4 C at 1.88 to 1.89 Å", "spin_on_each_atom": {"HSE06": 0.018, "DD-PBE0": 0.018, "r²SCAN": 0.018, "PBEsol": 0.019, "PBEsol on the mesh": 0.017}, "spin_in_its_sphere_in_HSE06": {"s": 0.006, "p": 0.009, "d": 0.001}, "isotropic_a_MHz": {"HSE06": -50.3, "DD-PBE0": -51.7, "r²SCAN": -53.3, "PBEsol": -54.2, "PBEsol on the mesh": -43.8}, "axial_b_MHz": {"HSE06": -3.33, "DD-PBE0": -3.34, "r²SCAN": -3.39, "PBEsol": -3.28, "PBEsol on the mesh": -2.85}, "principal_values_in_HSE06_MHz": [-57.0, -47.0, -47.0], "axis_of_b_in_HSE06": "-0.01 0.01 1.00"}, {"nucleus": "²⁹Si", "count": 2, "place_Å": "1.54 2.69 -0.02", "from_the_nearest_atom_with_the_most_spin_Å": 3.1, "neighbours": "4 C at 1.88 to 1.90 Å", "spin_on_each_atom": {"HSE06": 0.019, "DD-PBE0": 0.02, "r²SCAN": 0.02, "PBEsol": 0.021, "PBEsol on the mesh": 0.018}, "spin_in_its_sphere_in_HSE06": {"s": 0.005, "p": 0.011, "d": 0.001}, "isotropic_a_MHz": {"HSE06": -44.4, "DD-PBE0": -45.1, "r²SCAN": -47.5, "PBEsol": -45.9, "PBEsol on the mesh": -36.2}, "axial_b_MHz": {"HSE06": -3.74, "DD-PBE0": -3.81, "r²SCAN": -3.87, "PBEsol": -3.89, "PBEsol on the mesh": -3.18}, "principal_values_in_HSE06_MHz": [-51.9, -40.7, -40.6], "axis_of_b_in_HSE06": "-0.03 0.90 0.43"}, {"nucleus": "²⁹Si", "count": 1, "place_Å": "-1.57 0.90 2.53", "from_the_nearest_atom_with_the_most_spin_Å": 3.11, "neighbours": "4 C at 1.86 to 1.89 Å", "spin_on_each_atom": {"HSE06": 0.016, "DD-PBE0": 0.016, "r²SCAN": 0.016, "PBEsol": 0.018, "PBEsol on the mesh": 0.016}, "spin_in_its_sphere_in_HSE06": {"s": 0.002, "p": 0.008, "d": 0.002}, "isotropic_a_MHz": {"HSE06": -21.6, "DD-PBE0": -20.6, "r²SCAN": -22.5, "PBEsol": -17.8, "PBEsol on the mesh": -15.4}, "axial_b_MHz": {"HSE06": -3.12, "DD-PBE0": -3.18, "r²SCAN": -3.22, "PBEsol": -3.24, "PBEsol on the mesh": -2.55}, "principal_values_in_HSE06_MHz": [-27.8, -18.4, -18.4], "axis_of_b_in_HSE06": "0.86 -0.50 -0.08"}, {"nucleus": "¹³C", "count": 3, "place_Å": "1.62 0.93 -0.70", "from_the_nearest_atom_with_the_most_spin_Å": 2.0, "neighbours": "3 Si at 1.88 Å and 1 Re at 2.00 Å", "spin_on_each_atom": {"HSE06": 0.02, "DD-PBE0": 0.022, "r²SCAN": 0.022, "PBEsol": 0.029, "PBEsol on the mesh": 0.03}, "spin_in_its_sphere_in_HSE06": {"s": -0.002, "p": -0.005}, "isotropic_a_MHz": {"HSE06": -13.7, "DD-PBE0": -12.5, "r²SCAN": -9.48, "PBEsol": -9.8, "PBEsol on the mesh": -9.81}, "core's_part_of_a_in_HSE06_MHz": 0.58, "axial_b_MHz": {"HSE06": 1.61, "DD-PBE0": 1.64, "r²SCAN": 1.63, "PBEsol": 1.73, "PBEsol on the mesh": 1.17}, "principal_values_in_HSE06_MHz": [-15.3, -15.2, -10.4], "axis_of_b_in_HSE06": "-0.20 0.87 0.45"}, {"nucleus": "¹³C", "count": 1, "place_Å": "-0.03 0.00 2.01", "from_the_nearest_atom_with_the_most_spin_Å": 2.01, "neighbours": "3 Si at 1.86 to 1.87 Å and 1 Re at 2.01 Å", "spin_on_each_atom": {"HSE06": 0.032, "DD-PBE0": 0.035, "r²SCAN": 0.036, "PBEsol": 0.043, "PBEsol on the mesh": 0.041}, "spin_in_its_sphere_in_HSE06": {"s": -0.002, "p": 0.003}, "isotropic_a_MHz": {"HSE06": -11.6, "DD-PBE0": -10.8, "r²SCAN": -6.92, "PBEsol": -8.49, "PBEsol on the mesh": -8.4}, "core's_part_of_a_in_HSE06_MHz": -1.1, "axial_b_MHz": {"HSE06": 2.85, "DD-PBE0": 2.9, "r²SCAN": 2.9, "PBEsol": 3.0, "PBEsol on the mesh": 2.09}, "principal_values_in_HSE06_MHz": [-14.6, -14.3, -5.9], "axis_of_b_in_HSE06": "0.87 -0.50 0.01"}, {"nucleus": "²⁹Si", "count": 2, "place_Å": "-0.01 -1.80 -2.57", "from_the_nearest_atom_with_the_most_spin_Å": 3.14, "neighbours": "4 C at 1.88 to 1.89 Å", "spin_on_each_atom": {"HSE06": 0.006, "DD-PBE0": 0.007, "r²SCAN": 0.007, "PBEsol": 0.008, "PBEsol on the mesh": 0.009}, "spin_in_its_sphere_in_HSE06": {"s": 0.001, "p": 0.004}, "isotropic_a_MHz": {"HSE06": -11.2, "DD-PBE0": -11.5, "r²SCAN": -12.5, "PBEsol": -12.4, "PBEsol on the mesh": -16.4}, "axial_b_MHz": {"HSE06": -1.31, "DD-PBE0": -1.33, "r²SCAN": -1.41, "PBEsol": -1.35, "PBEsol on the mesh": -1.41}, "principal_values_in_HSE06_MHz": [-13.9, -10.2, -9.65], "axis_of_b_in_HSE06": "0.27 0.15 0.95"}, {"nucleus": "²⁹Si", "count": 2, "place_Å": "-1.57 2.69 -0.02", "from_the_nearest_atom_with_the_most_spin_Å": 3.12, "neighbours": "4 C at 1.88 to 1.90 Å", "spin_on_each_atom": {"HSE06": 0.006, "DD-PBE0": 0.007, "r²SCAN": 0.006, "PBEsol": 0.008, "PBEsol on the mesh": 0.01}, "spin_in_its_sphere_in_HSE06": {"s": 0.001, "p": 0.003}, "isotropic_a_MHz": {"HSE06": -10.4, "DD-PBE0": -10.5, "r²SCAN": -10.6, "PBEsol": -11.2, "PBEsol on the mesh": -17.1}, "axial_b_MHz": {"HSE06": -1.33, "DD-PBE0": -1.37, "r²SCAN": -1.43, "PBEsol": -1.42, "PBEsol on the mesh": -1.57}, "principal_values_in_HSE06_MHz": [-13.0, -9.4, -8.65], "axis_of_b_in_HSE06": "0.05 1.00 0.03"}], "agreement_between_methods": {"about": "Each is against HSE06. The overlap is 1 − Σ|s − s′|/Σ(|s| + |s′|) over all atoms, and is 1 where their spins are the same. The counts and the mean are over the shells above that have a principal value of 5 MHz or more in HSE06, and the mean is of the changes' sizes, in the principal value whose axis lies nearest to that of HSE06's largest.", "DD-PBE0": {"overlap_of_the_atoms'_spins": 0.97, "shells_with_the_same_sign_of_a": "7 of 7", "same_strongest_shell": true, "mean_change_in_the_largest_principal_value_percent": 3}, "r²SCAN": {"overlap_of_the_atoms'_spins": 0.97, "shells_with_the_same_sign_of_a": "7 of 7", "same_strongest_shell": true, "mean_change_in_the_largest_principal_value_percent": 13}, "PBEsol": {"overlap_of_the_atoms'_spins": 0.91, "shells_with_the_same_sign_of_a": "7 of 7", "same_strongest_shell": true, "mean_change_in_the_largest_principal_value_percent": 12}}, "host_crystal": {"space_group": "P6_3mc", "primitive_cell_Å": ["3.0779 0.0000 0.0000", "-1.5390 2.6655 0.0000", "0.0000 0.0000 10.0772"], "supercell_matrix": [[0, 4, 0], [2, -1, -1], [-5, -2, 0]], "nearest_image_Å": 12.3}, "run_times": ["a rough start in PBEsol or PBEsol+U, an HSE06 relaxation, and the couplings in HSE06 and then in the three other methods, and in PBEsol on a mesh, in VASP (160 atoms): 3,390 s on 16 vCPUs (AMD EPYC)."]}